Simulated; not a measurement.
{"formula": "Mg2IBr3", "space_group": "P-3m1", "property": "electric field gradients and quadrupole couplings", "method": {"name": "r²SCAN+rVV10", "program": "dft", "known_error": "In our tests on 74 crystals, 83 quadrupole couplings of various elements lay typically 10% from the measured ones, and within 25% four times in five, though small ones can be far off."}, "notes": ["The gradients are for atoms at rest. Vzz is the tensor's principal value of largest size. A coupling is the size of eQVzz/h, for the isotope's tabulated quadrupole moment Q (Stone, IAEA, INDC(NDS)-0833, 2021). A site's number counts its element's sites in the structure's order.", "Spin–orbit coupling is left out, which can move the gradients at and beside I. In our tests it moved some heavy elements' by next to nothing, and Bi's in Bi₂Se₃ by over half.", "The remaining notes are on the crystal's structure and ground state.", "The gap of a halide in r²SCAN+rVV10 is typically 25 to 35% too narrow, by our tests.", "With spin–orbit coupling a gap in r²SCAN+rVV10 is usually too narrow, so it needn't be nearer the real one than the gap without."], "structure": {"cell": {"a": 7.815, "c": 6.526}, "sites": [["Mg", "1a", 0, 0, 0], ["Mg", "3e", 0.5, 0, 0], ["I", "2d", "1/3", "2/3", 0.2723], ["Br", "6i", 0.1668, 0.8332, 0.7756]], "relaxed_in": "r²SCAN+rVV10", "starting_structure": "a calculated one from the Alexandria database"}, "values": {"sites": {"Mg1": {"Vzz_1e21_V_per_m2": 0.27, "asymmetry": 0.0, "isotope": "25Mg", "quadrupole_coupling_size_MHz": 1.28, "highest_NQR_line_MHz": 0.384}, "Mg2": {"Vzz_1e21_V_per_m2": 0.178, "asymmetry": 0.12, "isotope": "25Mg", "quadrupole_coupling_size_MHz": 0.856, "highest_NQR_line_MHz": 0.256}, "I": {"Vzz_1e21_V_per_m2": 1.88, "asymmetry": 0.0, "isotope": "127I", "quadrupole_coupling_size_MHz": 31.2, "highest_NQR_line_MHz": 9.36}, "Br": {"Vzz_1e21_V_per_m2": -4.65, "asymmetry": 0.59, "Vzz_axis": "at 51° to its shortest bond (to Mg)", "isotope": "79Br", "quadrupole_coupling_size_MHz": 34.7, "highest_NQR_line_MHz": 18.3}}}, "ground_state": {"method": "r²SCAN+rVV10", "program": "dft", "energy_above_hull_meV_per_atom": 10, "magnetic_order": "none"}, "notes_on_the_results": {"notes": ["By Löwdin's projections, Br's p orbital along the axis of Vzz holds 1.92 electrons, and the two across it 1.89 each on average. These counts move charge from anions to cations, so they compare only between sites with like neighbours, and to about 0.03 electron. In our tests an imbalance of under 0.2 electron followed the gradient poorly."]}, "run_times": {"this_property": ["r²SCAN+rVV10 single point with electric field gradients (12 atoms, 150 k-points): 27 s on 4 vCPUs (Intel Xeon).", "r²SCAN+rVV10 single point (12 atoms, 150 k-points): 34 s on 4 vCPUs (Intel Xeon).", "Together these used 4.1 vCPU-minutes."]}}